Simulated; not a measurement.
{"formula": "SrFe(SeO4)2", "space_group": "P-1", "property": "refractive index and optical absorption", "method": {"name": "r²SCAN+U by independent particles, moved to HSE06's gap, without excitons, local fields, phonons or spin–orbit coupling", "program": "dft", "known_error": "We have no test on magnets, and in our tests on 54 other crystals with direct gaps over 1.2 eV, it missed the refractive index measured below the gap by 3% on average."}, "notes": ["In a magnet one shift for all transitions is crude, and those within an ion's own shell, which colour many such crystals, are missing.", "The onsets share the error of HSE06's gap. In our tests on 44 magnetic insulators of 3d metals, HSE06 missed the measured gap, mostly an edge of absorption, by 0.7 eV on average, and was usually too wide.", "The remaining notes are on the crystal's structure and ground state.", "The crystal's structure is within 0.1 Å of space group R-3.", "In our tests on oxides, the gap in r²SCAN with a U missed measured ones by 0.5 eV on average, and was about as often too wide as too narrow.", "r²SCAN+U can choose the wrong magnetic order, or give one to a crystal that really has none.", "With a U, an order of the d orbitals can distort a crystal far more than it really does."], "caution": "The crystal's structure or ground state is in some doubt; see the notes after the results.", "structure": {"cell": {"a": 4.957, "b": 4.975, "c": 7.823, "alpha": 90.37, "beta": 108.38, "gamma": 119.61}, "sites": [["Sr", "1a", 0, 0, 0], ["Fe", "1g", 0, 0.5, 0.5], ["Se", "2i", 0.4935, 0.2455, 0.7399], ["O", "2i", 0.1308, 0.2218, 0.6763], ["O", "2i", 0.231, 0.457, 0.3227], ["O", "2i", 0.356, 0.6791, 0.0336], ["O", "2i", 0.4562, 0.9088, 0.6753]], "relaxed_in": "r²SCAN+U (U = 2.5 eV on Fe)", "starting_structure": "a calculated one from the Alexandria database"}, "values": {"refractive_index_at_long_wavelengths": 1.84, "electronic_permittivity": 3.37, "refractive_index_at_589_nm": 1.87, "refractive_index_at_589_nm_by_polarisation": {"nearly perpendicular to the ab plane": 1.83, "at 20° from b": 1.88, "at 48° from a": 1.89}, "birefringence_at_long_wavelengths": 0.055, "birefringence_at_589_nm": 0.061, "abbe_number": 37, "onset_of_direct_absorption_at_1_per_μm_eV": 3.78, "onset_above_band_gap_eV": 1.06, "onset_of_direct_absorption_at_10_per_μm_eV": 5.65, "direct_absorption_at_589_nm_per_μm": 0, "efficiency_of_an_ideal_solar_cell_0.5_μm_thick_by_direct_absorption_percent": 0.8}, "ground_state": {"method": "r²SCAN+U", "program": "dft", "energy_above_hull_meV_per_atom": 94, "magnetic_order": "ferromagnetic", "kind_of_order_is_decided_in_this_method": false}, "notes_on_the_results": {"notes": ["Every transition is moved up by 0.64 eV, which makes the least direct gap 2.85 eV, as in HSE06. The band gap in HSE06 is 2.71 eV, and without a phonon or the flip of a spin nothing is absorbed between the two.", "The transition across r²SCAN+U's least direct gap, at Γ, is forbidden or nearly so: its Kane energy 2|p|²/m is under 0.01 eV. The first transition at that point whose mean Kane energy is 1 eV or more lies 2.56 eV higher.", "Direct absorption that is under 1 per μm, but can still matter in a thick piece, begins at the least direct gap of 2.85 eV.", "Some polarisation reaches 1 per μm at 3.60 eV, and at 5.15 eV all of them do, a spread of 1.55 eV. The first polarisation lies at 40° from b and the last at 49° from c, 90° apart. In between, the strongest absorption falls back to 0.95 per μm, at 4.87 eV.", "Up to 10 eV, the mean ε₂, smoothed by 0.1 eV, has peaks of 0.19 at 4.4 eV, 3.8 at 8.3 eV and 3.7 at 9.3 eV.", "Sunlight (AM1.5G) offers 3.9 mA/cm² above the band gap of 2.71 eV, of which a film 500 nm thick on a mirror, with no reflection at its front, absorbs 0.4 by direct transitions. With only the radiative loss of a perfect absorber with that gap, a film's efficiency would be 0.8%.", "The remaining notes are on the crystal's structure and ground state.", "The crystal's relaxation began in space group R-3 with 12 atoms in the primitive cell, and didn't keep that symmetry.", "The magnetic order is undecided, since the lowest states are too close to rank with confidence.", "The gap depends on the order: in r²SCAN+U and on the same k-points, another state, with opposed spins and no net moment, has a gap that is 0.07 eV wider."]}, "run_times": {"this_property": ["HSE06 single point with band energies (12 atoms, 60 k-points, bands at 7 k-points, spin-polarised): 63 s on 16 vCPUs (AMD EPYC).", "r²SCAN+U single point with independent-particle optics (12 atoms, 256 k-points, 100 bands, k·p interpolation between the k-points, spin-polarised): 91 s on 16 vCPUs (AMD EPYC).", "r²SCAN+U single point with independent-particle optics (12 atoms, 256 k-points, 1 k-point for the optics, 28 empty bands, spin-polarised): 65 s on 16 vCPUs (AMD EPYC).", "Together these used 58 vCPU-minutes."]}}